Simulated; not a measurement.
{"formula": "GaS", "space_group": "P6_3/mmc", "property": "relaxed structure and ground state", "method": {"name": "PBE", "program": "VASP 6.6.1", "in_general": "The crystal is relaxed with density functional theory in VASP, a plane-wave PAW code, using PBE, a GGA functional, with spin. DFT starts from a learned potential's guess (PET-MAD or PET-OMat) where that lies near the starting structure, and from the starting structure too where the guess goes far. A few collinear magnetic orders are tried wherever a moment survives, and the relaxation keeps the starting symmetry unless such an order lowers it. All this is at 0 K, for perfectly ordered crystals, without zero-point energy, spin–orbit coupling, a Hubbard U or long-range dispersion forces. VASP gives the energies, forces and stresses, and our own optimiser moves the atoms and the cell, with the stress corrected for the finite cutoff."}, "values": {"volume_Å3_per_atom": 25.13, "density_g_per_cm3": 3.36, "formation_energy_eV_per_atom": -0.654, "band_gap_eV": 2.0, "least_direct_gap_eV": 2.03, "magnetic_order": "none"}, "structure": {"cell": {"a": 3.631, "c": 17.609}, "sites": [["Ga", "4f", "1/3", "2/3", 0.1798], ["S", "4f", "1/3", "2/3", 0.6183]], "relaxed_in": "PBE", "starting_structure": "a measured one from the Crystallography Open Database", "before_relaxation": {"space_group": "P6_3/mmc", "cell": {"a": 3.585, "c": 15.5}, "sites": [["Ga", "4f", "1/3", "2/3", 0.17], ["S", "4f", "1/3", "2/3", 0.6]]}}, "measured": ["Measured at an unlisted temperature: a = 3.585 Å and c = 15.500 Å (Wyckoff, Crystal Structures, volume 1, 1963; COD 9008966). The relaxed volume is 16.5% larger. In the measured cell, the relaxed fractional coordinates put every atom within 0.29 Å of its measured place."], "notes_on_the_results": {"notes": ["Relaxed GaS: space group P6_3/mmc, 8 atoms in the primitive cell, 25.13 Å³ per atom, 3.36 g/cm³", "Neighbours: Ga has 3 S at 2.36 Å and 1 Ga at 2.47 Å [GaS₃, with angles of 101°]. S has 3 Ga at 2.36 Å.", "The strongest bonds, judged by their lengths, form layers, and the shortest contact between those is S–S at 4.66 Å.", "Formation energy: −0.654 eV per atom, from α-Ga (space group Cmce) and orthorhombic S₈ (space group Fddd).", "Magnetism: no moments survive from a start with parallel spins.", "Band gap (PBE): 2.00 eV, indirect, from a point near k = (0.08, 0.03, 0) to Γ. At their nearest, the two edges' k-points lie 0.20 Å⁻¹ apart. The least direct gap is 2.03 eV, at Γ. Here k is in the reciprocal axes of the conventional cell."]}, "run_times": {"this_calculation": ["VASP, PBE single point (8 atoms, 50 k-points, spin-polarised, light settings): 35 s on 16 vCPUs (Intel Xeon).", "The learned potential PET-OMat, finite-difference Hessian to precondition DFT's relaxation, 3 runs (8 atoms): 7 to 9 s each on 4 vCPUs, summing to 24 s.", "VASP, PBE relaxation, 3 runs (8 atoms): from 51 s (50 k-points, 3 steps) to 1.8 min (50 k-points, 7 steps) on 16 vCPUs, summing to 3.9 min.", "VASP, PBE single point with band energies (8 atoms, 98 k-points, bands at 66 k-points): 56 s on 16 vCPUs (Intel Xeon).", "Together these used 89 vCPU-minutes."]}}